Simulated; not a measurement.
{"what": "The least recoil energy that knocks O off a surface, as in sputtering and in the ion step of plasma atomic layer etching", "surface": "a rearranged form of bare monoclinic ZrO₂(001)", "kick": "It's given to the O atom, along the outward normal.", "series": "Other records change the material, its ending, the modifier, its coverage, the kicked atoms or the angle.", "method": "Born–Oppenheimer molecular dynamics in plane-wave PAW DFT, with r²SCAN in VASP, a cutoff of 400 eV and no dipole correction. It has Γ alone, Gaussian smearing of 0.08 eV, whose free energy it follows, and the PAW files O and Zr_sv.", "search": "The kicked atoms are given one common velocity, and the rest start still, at 0 K. Velocity Verlet moves them on VASP's forces, with no thermostat and a time step that keeps each move under about 0.1 Å. As bonds stretch, the electrons are solved again from spin-polarised starts, and a lower state is taken. A trial near the threshold then goes back to about where that state became the lower. The energy that it still gains is added to the outward motion of the kicked atoms and their ligands. A trial ends once the leading atom has turned back, or has come clear, with whatever it carries, by 2.5 Å more than the covalent radii's sum and at least 4 Å, or by 0.8 Å less once it's over the whole slab and pulled by under 0.2 eV/Å. One that does neither in 1.6 ps or 700 steps, or that nears the slab's next image, counts as not leaving. One that is clear counts as leaving if it has energy to spare. That is its kinetic energy along the normal, less the binding that remains and the numerical drift of the total energy, of which a hot molecule, or one with atoms that weren't kicked, is charged only its rise's share. The binding comes from the slab and the fragment calculated apart, each neutral and as it stands. Kicks are tried until one that takes it off and one that doesn't lie within 6%. That assumes that a stronger kick never does less, which can fail where the atom runs into others or can take them with it. Where that seemed likely, a weaker kick was tried too.", "limits": "This is one site and one direction, and counts only the first flight. What leaves is taken to be neutral, and the electrons stay in their lowest state that was found. Their total spin is free to change, which a real flight may be too quick for, and would then cost more. There are no vibrations, which would spread the threshold, and no spin–orbit coupling, which would lower it for a heavy open-shell atom. It isn't the ion energy at which sputtering begins, since an ion passes on only part of its energy, and that has to be turned outwards.", "check_against_measurements": "Three thresholds in r²SCAN were checked against electron-beam damage. A threshold's largest part is the energy to free an atom, which was checked by 24 elements' cohesive energies, without zero-point or spin–orbit terms. In r²SCAN those are a mean of 0.36 eV (6%) off, and the differences between elements 0.51 eV (25%), of which 94% have the right sign. The three thresholds meet the marks that were set beforehand, and those differences miss theirs, of 20%. Neither check has a surface of this sort, so it's unchecked.", "slab": "Zr₃₂O₆₄, over 107 Å². The slab was cut from the bulk crystal, with 4 trilayers, of which the lowest is held. Its back is bare and relaxed. All that, and any count in its name, describes the surface as it was first made. A further search with nothing added, on learned potentials and then in DFT, found a rearranged form, which is the start here. Its energy against the first, in eV a cell, is -0.31 in r²SCAN+rVV10, -0.10 in RPBE and -0.19 in rev-vdW-DF2. Back bonds broken: 2 Zr–O. New ones: 2 Zr–O. A real surface needn't have this form. Its lattice is r²SCAN+rVV10's, from our DFT code. Its free atoms were relaxed in r²SCAN in VASP, to a largest force of 0.04 eV/Å.", "threshold_in_r²SCAN": {"eV": 13.8, "between_eV": [13.53, 14.13], "found": "as the middle of those two kicks, to within 2.2%", "the_O_leaves_just_above_it_as": "O", "ratio_to_the_frozen_removal_energy": 1.46}, "the_kicked_atoms": {"about": "In r²SCAN, before the kick. Bonds are judged by distance, up to 1.25 times the covalent radii's sum, but none is counted between a compound's cations, and only one for an H on a non-metal. Bader's charges scatter by about 0.1 e between like atoms.", "kicked_mass_Da": 16.0, "depth_of_the_O_under_the_highest_atom_Å": 2.16, "bonds_to_the_rest_Å": {"O–Zr": [2.11, 2.18, 2.26, 2.48]}, "in_the_way": "Going straight, a kicked O would pass 1.82 Å from Zr 48. They're 2.11 Å apart at rest, and their covalent radii sum to 2.41. So it probably has to squeeze past, and the threshold may not be a measure of its bonds alone.", "Bader_charges_e": {"the_kicked_O": -1.37, "mean_of_the_atoms_that_hold_it": {"Zr": 2.61}}, "the_slab's_gap_on_these_k_points_eV": 4.03}, "frozen_removal_energy": {"about": "The energy to take the kicked atoms far away with every atom frozen, theirs and the slab's, as single points on the r²SCAN structure. The slab and the free atoms are each neutral, and each the lowest that a few starting spins led to. The other methods start from r²SCAN's electronic states, and only rVV10 has long-range dispersion. Nothing relaxes, so it's more than a desorption energy.", "eV": {"r²SCAN": 9.45, "r²SCAN+rVV10": 9.57, "PBEsol": 9.67, "RPBE": 8.63, "HSE06": 9.08}, "the_methods": "agree that it costs energy", "spread_eV": 1.04, "spread_%_of_r²SCAN's": 11.0, "moments_in_r²SCAN_μB": {"free O": 2, "the slab that is left": 0.0}}, "trials_in_r²SCAN": [{"kick_eV": 13.53, "outcome": "the O turned back", "after_fs": 139, "steps_calculated": 79, "highest_rise_Å": 4.94, "gained_by_changes_of_spin_state_eV": 0.06, "drift_of_the_total_energy_%_of_the_kick": 1.0}, {"kick_eV": 14.13, "outcome": "O leaves", "after_fs": 88, "steps_calculated": 67, "highest_rise_Å": 5.48, "kinetic_energy_along_the_normal_eV": 0.7, "binding_that_remains_eV": 0.26, "spare_eV": 0.36, "gained_by_changes_of_spin_state_eV": 0.01, "drift_of_the_total_energy_%_of_the_kick": 0.5}, {"kick_eV": 14.38, "outcome": "O leaves", "after_fs": 85, "steps_calculated": 75, "highest_rise_Å": 5.69, "kinetic_energy_along_the_normal_eV": 1.11, "binding_that_remains_eV": 0.2, "spare_eV": 0.78, "gained_by_changes_of_spin_state_eV": 0.05, "drift_of_the_total_energy_%_of_the_kick": 0.9}, {"kick_eV": 16.91, "outcome": "O leaves", "after_fs": 55, "steps_calculated": 60, "highest_rise_Å": 5.34, "kinetic_energy_along_the_normal_eV": 4.4, "binding_that_remains_eV": 0.23, "spare_eV": 4.08, "gained_by_changes_of_spin_state_eV": 0.01, "drift_of_the_total_energy_%_of_the_kick": 0.5}], "the_slowest_flight_that_left": {"about": "In r²SCAN, after the kick of 14.13 eV. The rise, the kinetic energy and the pull are along the normal, for the centre of mass of the kicked atoms with any ligands that hung on them, less any that have broken away. Their moment is that within the PAW spheres, which hold only part of it.", "columns": ["fs", "rise_Å", "kinetic_energy_eV", "the_cell's_potential_energy_eV", "pull_back_eV_per_Å", "moment_μB"], "rows": [[4.19, 0.54, 12.89, 1.23, 4.0, 0.0], [8.69, 1.07, 10.67, 3.27, 3.84, 0.0], [12.77, 1.52, 9.1, 4.42, 3.5, 0.0], [18.18, 2.05, 6.95, 5.92, 4.59, 0.0], [24.39, 2.58, 5.47, 7.21, 2.33, 0.74], [30.12, 3.02, 4.33, 8.03, 2.74, 0.8], [38.04, 3.55, 2.96, 9.13, 2.45, 0.85], [47.67, 4.06, 1.89, 10.63, 1.61, 1.08], [59.51, 4.57, 1.23, 11.17, 1.02, 1.23], [73.85, 5.07, 0.85, 11.76, 0.5, 1.33]], "hardest_pull_eV_per_Å": 4.74, "at_a_rise_of_Å": 2.14, "as_O_comes_clear": {"angle_from_the_normal_deg": 22, "kinetic_energy_of_its_sideways_motion_eV": 0.11, "kinetic_energy_of_the_slab_eV": 1.62, "largest_move_of_an_atom_of_the_slab_Å": 0.5}}, "least_energy_of_a_particle_that_could_give_the_kick": {"about": "By the kinematics of one elastic head-on collision, from the r²SCAN threshold. They hold only for one direct hit from behind the atom, as by an electron that has crossed a thin foil, and aren't thresholds for a plasma's ions.", "an_ion_eV": {"He": 21.6, "Ne": 14.0, "Ar": 16.9, "Kr": 25.7, "Xe": 35.7}, "an_electron_keV": 92.5}, "tests_of_the_method": {"The frozen removal energy in r²SCAN on a shifted 2×2 mesh": {"eV": 9.47, "difference_eV": 0.01, "difference_%": 0.1}}, "structure": {"about": "In Å, with atoms counted from 0.", "cell": [[10.255, 0.0, 0.0], [0.0, 10.464, 0.0], [0.0, 0.0, 24.1]], "symbols": ["O", "O", "O", "O", "O", "O", "O", "O", "Zr", "Zr", "Zr", "Zr", "Zr", "Zr", "Zr", "Zr", "O", "O", "O", "O", "O", "O", "O", "O", "O", "O", "O", "O", "Zr", "Zr", "Zr", "Zr", "O", "O", "O", "O", "O", "O", "O", "O", "Zr", "Zr", "Zr", "Zr", "O", "O", "Zr", "Zr", "Zr", "Zr", "O", "O", "O", "O", "O", "O", "O", "O", "O", "O", "O", "O", "O", "O", "Zr", "Zr", "Zr", "Zr", "O", "O", "O", "O", "O", "O", "O", "O", "Zr", "Zr", "Zr", "Zr", "O", "O", "Zr", "Zr", "Zr", "Zr", "O", "O", "O", "O", "O", "O", "O", "O", "O", "O"], "positions": [[4.068, 3.734, 2.0], [4.068, 8.966, 2.0], [9.196, 3.734, 2.0], [9.196, 8.966, 2.0], [1.314, 1.067, 2.239], [1.314, 6.299, 2.239], [6.441, 1.067, 2.239], [6.441, 6.299, 2.239], [2.827, 5.001, 2.896], [2.827, 10.234, 2.896], [7.954, 5.001, 2.896], [7.954, 10.234, 2.896], [0.121, 2.426, 3.085], [0.121, 7.658, 3.085], [5.249, 2.426, 3.085], [5.249, 7.658, 3.085], [1.55, 3.726, 3.686], [1.55, 8.958, 3.686], [6.678, 3.726, 3.686], [6.678, 8.958, 3.686], [3.697, 1.302, 3.989], [3.697, 6.534, 3.989], [8.824, 1.302, 3.989], [8.824, 6.534, 3.989], [3.964, 3.991, 4.581], [3.954, 9.221, 4.618], [0.929, 1.57, 4.968], [0.929, 6.81, 4.988], [2.52, 2.805, 5.481], [2.495, 8.065, 5.515], [4.822, 0.224, 5.826], [4.807, 5.451, 5.818], [1.236, 4.165, 6.332], [1.231, 9.396, 6.368], [3.262, 1.275, 6.714], [3.234, 6.525, 6.773], [3.656, 3.864, 7.138], [3.593, 9.072, 7.257], [0.556, 1.055, 7.669], [0.464, 6.244, 7.712], [2.125, 4.975, 8.104], [2.099, 10.233, 8.167], [4.508, 2.502, 8.496], [4.335, 7.586, 8.567], [0.652, 8.988, 9.05], [3.013, 1.306, 9.343], [2.014, 2.692, 10.805], [1.412, 8.168, 10.909], [4.139, 0.208, 11.014], [3.432, 5.638, 11.179], [2.67, 6.524, 9.459], [2.142, 4.289, 11.955], [6.109, 3.65, 9.046], [3.061, -1.253, 9.94], [3.438, 3.971, 9.748], [2.881, 1.305, 11.994], [5.367, 1.689, 10.435], [2.614, 7.134, 12.1], [5.079, 6.788, 10.477], [5.492, -0.972, 11.881], [9.091, 3.991, 4.581], [9.081, 9.221, 4.618], [6.057, 1.57, 4.968], [6.056, 6.81, 4.988], [7.648, 2.805, 5.481], [7.623, 8.065, 5.515], [9.95, 0.224, 5.826], [9.934, 5.451, 5.818], [6.364, 4.165, 6.332], [6.358, 9.396, 6.368], [8.39, 1.275, 6.714], [8.362, 6.525, 6.773], [8.784, 3.864, 7.138], [8.721, 9.072, 7.257], [5.684, 1.055, 7.669], [5.592, 6.244, 7.712], [7.252, 4.975, 8.104], [7.226, 10.233, 8.167], [9.636, 2.502, 8.496], [9.462, 7.586, 8.567], [5.779, 8.988, 9.05], [8.14, 1.306, 9.343], [7.141, 2.692, 10.805], [6.54, 8.168, 10.909], [9.266, 0.208, 11.014], [8.56, 5.638, 11.179], [7.798, 6.524, 9.459], [7.269, 4.289, 11.955], [11.237, 3.65, 9.046], [8.188, -1.253, 9.94], [8.565, 3.971, 9.748], [8.009, 1.306, 11.994], [10.495, 1.689, 10.435], [7.742, 7.134, 12.1], [10.206, 6.788, 10.477], [10.619, -0.972, 11.881]], "held_atoms": [0, 1, 2, 3, 4, 5, 6, 7, 8, 9, 10, 11, 12, 13, 14, 15, 16, 17, 18, 19, 20, 21, 22, 23], "kicked_atoms": [53], "direction_of_the_kick": [0, 0, 1], "moves_of_over_0.2_Å_by_the_end_of_the_trial_at_14.13_eV": {"O 45": [0.04, -0.14, 0.15], "Zr 47": [-0.06, 0.04, 0.49], "Zr 48": [0.02, 0.04, 0.49], "O 53": [-0.42, 0.69, 5.48], "O 55": [0.22, 0.28, 0.2], "O 57": [-0.26, -0.3, 0.2], "O 59": [0.33, 0.26, 0.05], "O 95": [-0.34, -0.19, 0.23]}}, "run_times": ["r²SCAN relaxation in VASP (96 atoms): 898 s on 16 vCPUs (Intel Xeon).", "single point in VASP (r²SCAN), 7 runs (95 to 96 atoms): 238 to 811 s each on 16 vCPUs (AMD EPYC, Intel Xeon).", "single points of a free atom or molecule in VASP, in several spin states (r²SCAN) (1 atoms): 37 s on 16 vCPUs (AMD EPYC).", "a leg of a r²SCAN trajectory in VASP, 19 runs (96 atoms): 2,053 to 6,271 s each on 16 vCPUs (AMD EPYC, Intel Xeon).", "single points in VASP (r²SCAN, r²SCAN+rVV10, PBEsol, RPBE), 2 runs (95 to 96 atoms): 305 to 327 s each on 16 vCPUs (AMD EPYC).", "single points of a free atom or molecule in VASP, in several spin states (r²SCAN, r²SCAN+rVV10, PBEsol, RPBE) (1 atoms): 45 s on 16 vCPUs (AMD EPYC).", "r²SCAN single point in VASP, with Bader's charges by critic2 (96 atoms): 252 s on 16 vCPUs (AMD EPYC).", "single points in VASP (r²SCAN, HSE06), 2 runs (95 to 96 atoms): 1,075 to 1,503 s each on 16 vCPUs (AMD EPYC).", "single points of a free atom or molecule in VASP, in several spin states (r²SCAN, HSE06) (1 atoms): 55 s on 16 vCPUs (AMD EPYC)."]}